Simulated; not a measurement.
{"title": "Diffusion of Bi through HfN, by Hf vacancies", "series": ["Bi in conducting nitrides, on a metal's site", "Guests in HfN, on the Hf site"], "method": "Plane-wave PAW DFT in our DFT code, in a neutral periodic cell of the ideal crystal, of fixed size, at 0 K, with no zero-point energy or spin–orbit coupling. The learned potential PET-OMat-S 1.0 proposed starting structures, and gives none of the values. r²SCAN relaxed them with quicker settings: a 2×2×2 k-mesh, a smearing of 0.2 eV, coarser grids, larger cores for a host's late metals, and plane waves that fade out around 390 eV. r²SCAN's energies are single points at those structures, on a 6×6×6 mesh (interpolated from a coarser one) with that cutoff at 510 eV and a search for lower electronic and magnetic states, and are extrapolated from a smearing of 0.1 eV to none. PBEsol, RPBE and optB86b-vdW gave single points on the coarse mesh, with spin only where r²SCAN has moments and with those structures stretched to each one's own lattice, and take r²SCAN's correction for the mesh. As a second code, VASP repeated r²SCAN's single points on the coarse mesh, at 600 eV and with its own PAW datasets, and takes the same correction. It's left out where its run seems to have lost the guest's moment, or didn't converge.", "search": "The potential found 14 forms and tried 108 paths between them. r²SCAN then made 27 relaxations, screened the saddles that could matter by single points, and made 14 climbing-image elastic bands, from bent starts. No saddle's vibrations were calculated. The search allows one vacancy, within 5.8 Å of the guest, and at most one host atom on a wrong site, so it leaves out clusters of vacancies. This is diffusion through the perfect lattice, while in a real film grain boundaries are often much faster.", "definitions": "The migration barrier is the highest saddle of the lowest path found on which the guest can travel without end, over the defect's lowest form. The pair has to travel as a whole, so the vacancy must also get round the guest, or leave it and come back. A binding energy is positive where the two attract. The activation energies are the highest saddle over the lone guest on its site, with and without the cost of making the vacancy, and hold at low temperature while few guests are paired. But where a vacancy costs less than the binding energy, most guests on these sites are paired in equilibrium, so the one with equilibrium vacancies counts from the pair, and equals the migration barrier. Clusters aren't allowed for. A guest that prefers another sort of site has to pay that difference too. A removed host atom goes to a reservoir at either of two limits. Each is where the host meets that pure element (hexagonal close-packed Hf; N₂ gas) or, if that comes first, where the other element's vacancies cost nothing. Each method has its own limits, which are named as in r²SCAN. These are outer bounds, which ignore antisites, the host's other compounds and any that the guest would form. A relaxation volume is by how much the defect would swell a free crystal, and directions are on the conventional cell's three axes.", "known_errors": "Against measurements, the main method's activation energies with equilibrium vacancies, taken at a pure element's chemical potential or midway between the two and not at these records' narrower limits, were 51% off on average (2.25 eV, and at worst 101% too high, for Mo in MoSi₂) for 10 cases in TiC, ZrC, NbC, NiAl, MoSi₂, TiSi₂, CoSi₂ and TiN, and 9 were too high. That misses our mark for the values. The other functionals erred alike. The cell's size and the search's limits explain a part. The rest, which wasn't tested, is probably that real samples are off stoichiometry, and diffuse by clusters of defects or along boundaries. So diffusion in a real film may be many decades faster. The barrier wasn't checked apart from the other terms. In tests, a final mesh 1.6 times as dense moved 9 barriers by 0.01 eV on average (0.4% of their size, and 0.03 eV at most), and 21 vacancies' formation energies by 0.03 eV on average (1.4% of their size, and 0.13 eV at most). Cells of twice the size moved 14 barriers by 0.09 eV on average (3.0% of their size, and 0.39 eV at most), and 12 vacancies' formation energies by 0.07 eV on average (2.3% of their size, and 0.29 eV at most). VASP in our DFT code's place moved 7 barriers by 0.01 eV on average (0.3% of their size, and 0.02 eV at most), and 4 vacancies' formation energies by 0.01 eV on average (0.3% of their size, and 0.02 eV at most). The search can miss a lower path or form. Of 53 routes that a test searched again, twice as hard and with other potentials, 4 ended with a saddle or a resting form over 0.1 eV lower, and 2 with one that much higher, by up to 23% of the barrier. Binding energies are less sure in proportion. The denser mesh moved 7 of them by 0.03 eV on average (9% of their size, and 0.06 eV at most), and the larger cells moved 10 by 0.04 eV (10%, and 0.14 eV at most).", "host": {"name": "HfN", "structure": "rock salt", "space_group": "Fm-3m (225)", "r²SCAN lattice constants, Å": [4.526, 4.526, 4.526], "r²SCAN bulk modulus, GPa": 282, "supercell": "128 sites, at least 12.8 Å from their images", "formation energy, eV per atom": {"r²SCAN": -1.88, "PBEsol": -1.88, "RPBE": -1.46, "optB86b-vdW": -1.88, "r²SCAN in VASP": -1.92}, "r²SCAN mean Bader charges, e": {"Hf": 2.02, "N": -2.02}, "r²SCAN chemical potentials, in eV from the pure elements'": {"Hf-rich (where N vacancies cost nothing)": {"Hf": -0.43, "N": -3.33}, "N-rich (where Hf vacancies cost nothing)": {"Hf": -1.31, "N": -2.44}}}, "values": {"migration barrier, eV": {"r²SCAN": 4.35, "PBEsol": 4.83, "RPBE": 4.17, "optB86b-vdW": 4.64, "r²SCAN in VASP": 4.42}, "vacancy's formation energy, eV": {"against pure Hf": {"r²SCAN": 1.31, "PBEsol": 2.24, "RPBE": 1.14, "optB86b-vdW": 1.97, "r²SCAN in VASP": 1.43}, "Hf-rich (where N vacancies cost nothing)": {"r²SCAN": 0.89, "PBEsol": 1.9, "RPBE": 0.77, "optB86b-vdW": 1.66, "r²SCAN in VASP": 1.02}, "N-rich (where Hf vacancies cost nothing)": {"r²SCAN": 0.0, "PBEsol": 0.0, "RPBE": 0.0, "optB86b-vdW": 0.0, "r²SCAN in VASP": 0.0}}, "activation energy with equilibrium vacancies, eV": {"Hf-rich (where N vacancies cost nothing)": {"r²SCAN": 4.9, "PBEsol": 6.41, "RPBE": 4.62, "optB86b-vdW": 5.98, "r²SCAN in VASP": 5.09}, "N-rich (where Hf vacancies cost nothing)": {"r²SCAN": 4.35, "PBEsol": 4.83, "RPBE": 4.17, "optB86b-vdW": 4.64, "r²SCAN in VASP": 4.42}}, "binding energy of the lowest pair, eV": {"r²SCAN": 0.33, "PBEsol": 0.32, "RPBE": 0.31, "optB86b-vdW": 0.32, "r²SCAN in VASP": 0.34}, "activation energy at a fixed concentration of vacancies, eV": {"r²SCAN": 4.02, "PBEsol": 4.51, "RPBE": 3.86, "optB86b-vdW": 4.32, "r²SCAN in VASP": 4.08}, "r²SCAN binding energy of a pair 5.54 Å apart, partly with the quicker settings, eV": 0.06, "the path's highest hop that moves the guest": {"in which": "the guest moves 2.59 Å", "its top over the lowest pair, eV": {"r²SCAN": 1.68, "PBEsol": 2.11, "RPBE": 1.73, "optB86b-vdW": 1.95, "r²SCAN in VASP": 1.72}}, "directions": "That barrier is for travel in all three dimensions.", "agreement": "r²SCAN, PBEsol, RPBE and optB86b-vdW put the migration barrier from 4.17 to 4.83 eV, a spread of 15% of r²SCAN's value."}, "rates": {"about": "Each is log₁₀ of a rate in s⁻¹, as ν exp(−E/kT) with that functional's energy. ν is 3.5 THz, the frequency in a sine-shaped well of the limiting hop's r²SCAN height, length and mass. That leaves out the entropy and the number of equivalent hops, which can add two or more decades, and an error of 0.1 eV is 0.75 decades at 400 °C.", "one pair's passages over the highest saddle": {"100 °C": {"r²SCAN": -46.2, "PBEsol": -52.7, "RPBE": -43.8, "optB86b-vdW": -50.1}, "400 °C": {"r²SCAN": -20.0, "PBEsol": -23.6, "RPBE": -18.7, "optB86b-vdW": -22.2}, "800 °C": {"r²SCAN": -7.9, "PBEsol": -10.2, "RPBE": -7.0, "optB86b-vdW": -9.2}}}, "the lowest form, in r²SCAN": {"form": "The guest is on a site of Hf, 0.31 Å from its centre. Empty site: Hf (2.9 Å from the guest).", "guest's nearest atoms' distances, Å": {"N": [2.24, 2.24, 2.41, 2.41, 2.56, 2.56]}, "guest's Bader charge, e": 1.48, "guest's Bader volume, Å³": 15.9, "guest's moment, μB": 0.0, "relaxation volume, Å³": 7.0, "atoms around the guest (x y z from it, Å)": "N 0.00 -0.36 2.22; N -0.01 2.22 -0.36; N 2.39 -0.24 -0.24; N -2.39 -0.25 -0.25; N -0.01 -2.55 -0.22; N -0.01 -0.22 -2.55; Hf 2.28 2.09 -0.18; Hf 2.28 -0.18 2.09; Hf -2.28 2.09 -0.18; Hf -2.28 -0.18 2.09; Hf 0.00 2.06 -2.55; Hf 0.00 -2.55 2.06; Hf 2.27 -2.50 -0.21; Hf 2.27 -0.21 -2.50; Hf -2.28 -2.50 -0.21; Hf -2.28 -0.21 -2.50"}, "the highest saddle, in r²SCAN": {"on a hop in which": "an atom of Hf moves 3.17 Å", "that atom's nearest atoms' distances, Å": {"N": [1.98, 2.05, 2.24, 2.24]}, "guest's nearest atoms' distances, Å": {"N": [2.28, 2.35, 2.35, 2.69, 2.69, 2.9], "Hf": [2.7, 2.82, 2.82]}, "guest's Bader charge, e": 0.54, "guest's Bader volume, Å³": 17.7, "guest's moment, μB": 0.0, "relaxation volume, Å³": 16.9, "atoms around the guest (x y z from it, Å)": "N 0.39 -2.21 0.39; N 0.25 0.51 -2.28; N -2.28 0.51 0.25; N 0.41 0.45 2.62; N 2.62 0.45 0.41; Hf 1.27 2.02 1.27; Hf 0.24 -1.92 -2.05; Hf -2.05 -1.92 0.24; N 0.01 2.90 0.01; Hf -2.08 0.37 -2.08; Hf 2.50 0.41 -1.95; Hf -1.95 0.41 2.50; Hf 2.56 -1.92 0.23; Hf 0.23 -1.92 2.56; Hf 0.27 2.68 -2.09; Hf -2.09 2.68 0.27; N -2.05 -1.94 -2.05"}, "path": {"about": "Energies here are r²SCAN's with the quicker settings, over form A, which is the lowest with the final ones. These hops can be repeated without end, and each round advances the guest by 1.6 Å along [1 -1 0] on average.", "forms": {"A": {"energy, eV": 0.0, "form": "The guest is on a site of Hf, 0.31 Å from its centre. Empty site: Hf (2.9 Å from the guest)."}}, "hops": [{"from": "A", "to": "A", "in which": "an atom of Hf moves 3.17 Å", "top, eV": 4.44}, {"from": "A", "to": "A", "in which": "the guest moves 2.59 Å", "top, eV": 1.74}]}, "run_times": ["r²SCAN relaxation of the perfect supercell, in our DFT code (128 atoms): 129 s on 16 vCPUs (AMD EPYC).", "r²SCAN single points at the full cutoff, on the fine mesh with a search for lower electronic states, and on the coarse mesh, in our DFT code, 6 runs (127 to 128 atoms): 47 to 113 s each on one H100.", "single points in PBEsol, RPBE, optB86b-vdW, in our DFT code, 2 runs (127 to 128 atoms): 206 to 272 s each on 8 vCPUs (AMD EPYC).", "relaxations of a reference crystal or molecule in each functional, in our DFT code, 8 runs (2 to 6 atoms): 8 to 62 s each on 8 vCPUs (AMD EPYC).", "a search for forms and paths with the learned potential PET-OMat-S 1.0, which only proposes structures (127 atoms): 1,836 s on 8 vCPUs (AMD EPYC).", "a stretch of the search for the lowest path, which is many r²SCAN relaxations and elastic bands, in our DFT code (127 atoms): 541 s on one H100.", "single points in PBEsol, RPBE, optB86b-vdW, in our DFT code, 2 runs (127 to 128 atoms): 12 to 66 s each on one H100.", "a search for single sites' forms with the learned potential PET-OMat-S 1.0, which only proposes structures, 2 runs (127 to 128 atoms): 61 to 274 s each on 4 vCPUs (AMD EPYC, Intel Xeon).", "r²SCAN relaxations of one site, in our DFT code, 2 runs (127 to 128 atoms): 121 to 183 s each on 8 vCPUs (AMD EPYC, AMD EPYC 9755).", "r²SCAN single points at the full cutoff, on the fine mesh with a search for lower electronic states, and on the coarse mesh, in our DFT code (127 atoms): 830 s on 32 vCPUs (Intel Xeon)."]}